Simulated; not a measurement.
{"formula": "C15H11N3O3", "space_group": "P-1", "property": "electric field gradients and quadrupole couplings", "method": {"name": "r²SCAN+rVV10", "program": "dft", "known_error": "In our tests on 74 crystals, 83 quadrupole couplings of various elements lay typically 10% from the measured ones, and within 25% four times in five, though small ones can be far off."}, "notes": ["The gradients are for atoms at rest. Vzz is the tensor's principal value of largest size. A coupling is the size of eQVzz/h, for the isotope's tabulated quadrupole moment Q (Stone, IAEA, INDC(NDS)-0833, 2021). A site's number counts its element's sites in the structure's order.", "Our tests had no ²H, and no ¹⁴N in a molecule. Where water or a CH₃, NH₃ or NH₄ group turns, a measured coupling is an average, and can be far smaller."], "caution": "Some of these results are doubtful; see the notes after them.", "structure": {"cell": {"a": 7.335, "b": 8.144, "c": 11.7, "alpha": 91.83, "beta": 107.41, "gamma": 113.01}, "sites": [["C", "2i", 0.0772, 0.3084, 0.4927], ["C", "2i", 0.1426, 0.3332, 0.6175], ["C", "2i", 0.1766, 0.0244, 0.8705], ["C", "2i", 0.1842, 0.4515, 0.4402], ["C", "2i", 0.2289, 0.0081, 0.0025], ["C", "2i", 0.2447, 0.7099, 0.9575], ["C", "2i", 0.2466, 0.8401, 0.0394], ["C", "2i", 0.2558, 0.5529, 0.9945], ["C", "2i", 0.2629, 0.813, 0.1588], ["C", "2i", 0.2682, 0.5235, 0.112], ["C", "2i", 0.2751, 0.6557, 0.1935], ["C", "2i", 0.3096, 0.4956, 0.6891], ["C", "2i", 0.352, 0.6151, 0.5121], ["C", "2i", 0.4129, 0.7179, 0.4252], ["C", "2i", 0.4166, 0.6376, 0.6392], ["H", "2i", 0.0518, 0.8147, 0.5629], ["H", "2i", 0.0421, 0.9034, 0.8134], ["H", "2i", 0.0635, 0.2256, 0.6611], ["H", "2i", 0.143, 0.1427, 0.8579], ["H", "2i", 0.2308, 0.7294, 0.8647], ["H", "2i", 0.2509, 0.4493, 0.9318], ["H", "2i", 0.2648, 0.9143, 0.222], ["H", "2i", 0.271, 0.3989, 0.1397], ["H", "2i", 0.31, 0.0413, 0.8408], ["H", "2i", 0.3563, 0.5098, 0.7871], ["H", "2i", 0.4563, 0.2396, 0.304], ["O", "2i", 0.2567, 0.1293, 0.0792], ["O", "2i", 0.3077, 0.0459, 0.447], ["O", "2i", 0.3607, 0.0567, 0.6412], ["N", "2i", 0.1454, 0.4559, 0.3201], ["N", "2i", 0.2828, 0.617, 0.3126], ["N", "2i", 0.41, 0.1185, 0.5545]], "relaxed_in": "r²SCAN+rVV10", "starting_structure": "a measured one from the Crystallography Open Database"}, "values": {"sites": {"C1": {"Vzz_1e21_V_per_m2": 3.13, "asymmetry": 0.33}, "C2": {"Vzz_1e21_V_per_m2": 2.94, "asymmetry": 0.15}, "C3": {"Vzz_1e21_V_per_m2": 0.76, "asymmetry": 0.46}, "C4": {"Vzz_1e21_V_per_m2": -2.18, "asymmetry": 0.7}, "C5": {"Vzz_1e21_V_per_m2": 5.15, "asymmetry": 0.16}, "C6": {"Vzz_1e21_V_per_m2": 3.55, "asymmetry": 0.09}, "C7": {"Vzz_1e21_V_per_m2": 2.31, "asymmetry": 0.31}, "C8": {"Vzz_1e21_V_per_m2": 2.9, "asymmetry": 0.1}, "C9": {"Vzz_1e21_V_per_m2": 3.2, "asymmetry": 0.16}, "C10": {"Vzz_1e21_V_per_m2": 3.56, "asymmetry": 0.27}, "C11": {"Vzz_1e21_V_per_m2": -3.1, "asymmetry": 0.66}, "C12": {"Vzz_1e21_V_per_m2": 3.1, "asymmetry": 0.13}, "C13": {"Vzz_1e21_V_per_m2": 2.1, "asymmetry": 0.68}, "C14": {"Vzz_1e21_V_per_m2": 2.79, "asymmetry": 0.35}, "C15": {"Vzz_1e21_V_per_m2": 2.79, "asymmetry": 0.43}, "H1": {"Vzz_1e21_V_per_m2": 2.76, "asymmetry": 0.06, "isotope": "2H", "quadrupole_coupling_size_MHz": 0.191, "highest_NQR_line_MHz": 0.146}, "H2": {"Vzz_1e21_V_per_m2": 2.74, "asymmetry": 0.04, "isotope": "2H", "quadrupole_coupling_size_MHz": 0.189, "highest_NQR_line_MHz": 0.144}, "H3": {"Vzz_1e21_V_per_m2": 2.89, "asymmetry": 0.06, "isotope": "2H", "quadrupole_coupling_size_MHz": 0.2, "highest_NQR_line_MHz": 0.153}, "H4": {"Vzz_1e21_V_per_m2": 2.88, "asymmetry": 0.03, "isotope": "2H", "quadrupole_coupling_size_MHz": 0.199, "highest_NQR_line_MHz": 0.151}, "H5": {"Vzz_1e21_V_per_m2": 2.84, "asymmetry": 0.07, "isotope": "2H", "quadrupole_coupling_size_MHz": 0.196, "highest_NQR_line_MHz": 0.151}, "H6": {"Vzz_1e21_V_per_m2": 2.93, "asymmetry": 0.06, "isotope": "2H", "quadrupole_coupling_size_MHz": 0.202, "highest_NQR_line_MHz": 0.155}, "H7": {"Vzz_1e21_V_per_m2": 2.83, "asymmetry": 0.04, "isotope": "2H", "quadrupole_coupling_size_MHz": 0.195, "highest_NQR_line_MHz": 0.149}, "H8": {"Vzz_1e21_V_per_m2": 2.79, "asymmetry": 0.03, "isotope": "2H", "quadrupole_coupling_size_MHz": 0.193, "highest_NQR_line_MHz": 0.146}, "H9": {"Vzz_1e21_V_per_m2": 2.75, "asymmetry": 0.02, "isotope": "2H", "quadrupole_coupling_size_MHz": 0.19, "highest_NQR_line_MHz": 0.144}, "H10": {"Vzz_1e21_V_per_m2": 2.93, "asymmetry": 0.06, "isotope": "2H", "quadrupole_coupling_size_MHz": 0.202, "highest_NQR_line_MHz": 0.154}, "H11": {"Vzz_1e21_V_per_m2": 2.87, "asymmetry": 0.05, "isotope": "2H", "quadrupole_coupling_size_MHz": 0.198, "highest_NQR_line_MHz": 0.151}, "O1": {"Vzz_1e21_V_per_m2": -18.0, "asymmetry": 0.25, "isotope": "17O", "quadrupole_coupling_size_MHz": 11.1, "highest_NQR_line_MHz": 3.3}, "O2": {"Vzz_1e21_V_per_m2": -21.6, "asymmetry": 0.84, "isotope": "17O", "quadrupole_coupling_size_MHz": 13.4, "highest_NQR_line_MHz": 3.63}, "O3": {"Vzz_1e21_V_per_m2": -21.1, "asymmetry": 0.84, "isotope": "17O", "quadrupole_coupling_size_MHz": 13.1, "highest_NQR_line_MHz": 3.55}, "N1": {"Vzz_1e21_V_per_m2": -9.3, "asymmetry": 0.65, "Vzz_axis": "at 71° to its shortest bond (to N)", "isotope": "14N", "quadrupole_coupling_size_MHz": 4.6, "highest_NQR_line_MHz": 4.19}, "N2": {"Vzz_1e21_V_per_m2": -5.4, "asymmetry": 0.47, "Vzz_axis": "at 90° to its shortest bond (to N)", "isotope": "14N", "quadrupole_coupling_size_MHz": 2.67, "highest_NQR_line_MHz": 2.32}, "N3": {"Vzz_1e21_V_per_m2": 1.41, "asymmetry": 0.69, "Vzz_axis": "at 29° to its shortest bond (to O)", "isotope": "14N", "quadrupole_coupling_size_MHz": 0.694, "highest_NQR_line_MHz": 0.641}}}, "ground_state": {"method": "r²SCAN+rVV10", "program": "dft", "energy_above_hull_meV_per_atom": 355, "magnetic_order": "none"}, "notes_on_the_results": {"notes": ["By Löwdin's projections, N1's p orbital along the axis of Vzz holds 1.53 electrons, and the two across it 1.10 each on average; N2's p orbital along the axis of Vzz holds 1.42 electrons, and the two across it 1.14 each on average; N3's p orbital along the axis of Vzz holds 0.97 electrons, and the two across it 1.15 each on average. These counts move charge from anions to cations, so they compare only between sites with like neighbours, and to about 0.03 electron. In our tests such counts followed large changes of a gradient, but not always those of about 10%.", "Where the asymmetry is near 1, Vzz's sign and axis say little.", "The remaining notes are on the crystal's structure and ground state.", "Its volume ends 7% smaller and its cell's a ends 6% shorter than in the measured structure from which it began. The calculation leaves out thermal and zero-point expansion.", "In our tests on crystals of molecules, so narrow a gap in r²SCAN+rVV10 was typically 25 to 40% narrower than HSE06's, which may itself be too narrow."]}, "run_times": {"this_property": ["r²SCAN+rVV10 single point with electric field gradients (64 atoms, 75 k-points): 17 s on 16 vCPUs (AMD EPYC).", "r²SCAN+rVV10 single point (64 atoms, 75 k-points): 26 s on 16 vCPUs (AMD EPYC).", "Together these used 11 vCPU-minutes."]}}